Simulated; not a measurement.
{"formula": "RbScW2O8", "space_group": "P-3m1", "property": "Bader charges", "method": {"name": "r²SCAN, with Bader's analysis of the density", "program": "our DFT code", "known_error": "In our tests on over 100 crystals, our DFT code's and VASP's mean charges of an element differed by 0.01 e in the median, and by about 0.3 e at most, in perchlorates, where our DFT code's match a calculation with all the electrons."}, "notes": ["Sites are numbered by element in the order of the structure's list, and are given only where an element's atoms differ by 0.05 e or more.", "A Bader charge is not an oxidation state: in a salt it's usually smaller, and in an alloy it also counts how the atoms share the space.", "Our own script averages the atoms' charges, and gives any maximum of the density on a bond between two like atoms of a non-metal or metalloid to those atoms.", "The values leave out spin–orbit coupling.", "The remaining notes are on the crystal's structure and ground state.", "In a wide-gap oxide of Ti, V, Nb, Ta, Mo or W, the gap in r²SCAN is typically 0 to 15% below the measured edge of absorption, by our tests."], "values": {"mean_charges_e": {"Rb": 0.9, "Sc": 2.21, "W": 2.96, "O": -1.13}, "charges_of_unlike_sites_e": {"O1": -1.03, "O2": -1.16}, "mean_basin_volumes_Å3": {"Rb": 26.0, "Sc": 8.4, "W": 12.2, "O": 19.1}}, "structure": {"cell": {"a": 5.833, "c": 7.541}, "sites": [["Rb", "1a", 0, 0, 0], ["Sc", "1b", 0, 0, 0.5], ["W", "2d", "1/3", "2/3", 0.2591], ["O", "2d", "1/3", "2/3", 0.0286], ["O", "6i", 0.1654, 0.8346, 0.3341]], "relaxed_in": "r²SCAN", "starting_structure": "a calculated one from the Materials Project"}, "ground_state": {"method": "r²SCAN", "program": "our DFT code", "energy_above_hull_meV_per_atom": 6, "magnetic_order": "none"}, "notes_on_the_results": {"notes": ["The basins leave out 5% of the cell, where the density is under 0.001 electrons per bohr³.", "The remaining notes are on the crystal's structure and ground state.", "The crystal lies 6 meV per atom above another structure of this formula, one from the Materials Project in space group C2/c."]}, "run_times": {"this_property": ["Our DFT code, r²SCAN single point with Bader charges (12 atoms, 240 k-points): 13 s on 4 vCPUs (Intel Xeon)."]}}